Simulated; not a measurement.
{"material": "amorphous Si₁₇Te₅₆Se₂₇", "nominal_atomic_percent": {"Se": 27.0, "Si": 17.0, "Te": 56.0}, "how_its_cells_were_made": "A learned potential (a NEP) cooled 6 melts of about 100 atoms (starting temperature 1200 K) at 0.7 K/ps, under 0.3 GPa, and another, PET-MAD, annealed them. VASP, in r²SCAN+rVV10 without spin, then relaxed each glass's atoms and volume at 0 K. The melts were cooled under a load, which was chosen to bring six trial glasses near their measured densities. So fast a quench leaves more disorder than a real glass has, and the composition may really crystallise or unmix.", "cell": "Number 4 of 6. One cell's values scatter about the glass's.", "atoms_in_the_cell": {"Se": 27, "Si": 17, "Te": 56}, "structure": {"method": "A learned potential's quench, last relaxed in r²SCAN+rVV10 by our DFT code.", "cubic_cell_side_angstrom": 15.07, "positions_angstrom": {"Se": [[7.85, 13.28, 7.62], [7.37, 12.24, 12.69], [11.24, 11.79, 13.18], [4.89, 12.05, 0.65], [1.8, 11.05, 6.11], [2.58, 0.98, 11.3], [5.34, 13.5, 10.41], [10.34, 0.17, 12.84], [3.01, 10.72, 9.42], [7.4, 2.55, 12.33], [6.44, 9.58, 1.77], [13.63, 13.12, 6.74], [8.76, 0.46, 10.11], [14.29, 14.19, 11.15], [9.13, 9.19, 13.98], [13.74, 10.85, 3.92], [3.55, 7.8, 7.05], [11.13, 12.84, 9.69], [7.86, 6.44, 12.11], [5.51, 10.95, 6.53], [5.3, 5.57, 9.61], [10.94, 13.57, 4.03], [10.81, 0.65, 7.22], [8.6, 12.62, 0.82], [8.82, 6.35, 8.52], [10.38, 9.19, 10.48], [2.11, 14.09, 8.44]], "Si": [[8.69, 4.36, 11.73], [0.84, 0.13, 10.01], [7.13, 6.89, 9.97], [6.83, 14.68, 9.14], [12.26, 11.78, 8.02], [9.1, 11.48, 13.97], [3.51, 10.13, 7.26], [9.18, 2.02, 13.69], [3.66, 7.15, 9.3], [4.31, 9.11, 10.38], [6.68, 13.11, 14.72], [11.02, 9.54, 12.69], [3.8, 15.03, 9.67], [9.73, 14.2, 8.53], [12.12, 14.55, 5.74], [12.36, 8.39, 9.62], [11.53, 11.37, 4.31]], "Te": [[2.5, 8.25, 1.08], [1.37, 5.15, 14.26], [14.42, 3.5, 12.29], [12.84, 6.31, 10.99], [6.01, 0.48, 14.68], [12.42, 4.85, 8.44], [13.44, 5.07, 1.61], [4.14, 9.38, 12.84], [12.14, 7.4, 7.22], [2.9, 1.71, 5.57], [6.91, 6.98, 5.22], [13.44, 9.76, 1.57], [6.75, 9.36, 9.71], [11.44, 2.05, 1.26], [15.04, 7.53, 6.66], [4.68, 7.11, 2.54], [4.58, 12.95, 5.02], [3.5, 4.36, 5.72], [0.56, 4.57, 3.27], [8.94, 4.26, 2.67], [9.25, 2.19, 4.5], [1.18, 13.86, 3.49], [13.04, 8.25, 13.32], [13.99, 10.31, 9.19], [9.47, 6.25, 4.51], [6.61, 6.95, 0.59], [4.23, 4.26, 2.22], [7.73, 10.04, 3.89], [5.45, 4.33, 14.83], [2.57, 10.27, 3.72], [10.55, 4.12, 13.42], [12.76, 2.33, 10.31], [6.26, 4.44, 6.26], [14.17, 0.29, 2.53], [15.03, 1.06, 13.54], [3.23, 0.53, 2.94], [3.25, 13.98, 15.05], [8.42, 1.36, 0.92], [3.37, 5.15, 12.37], [1.65, 5.94, 10.09], [1.38, 9.09, 12.88], [12.16, 7.4, 2.42], [10.54, 10.65, 6.55], [13.4, 1.47, 4.88], [8.84, 3.91, 9.25], [14.9, 4.87, 5.97], [0.77, 12.69, 0.01], [12.09, 15.05, 14.72], [10.25, 10.05, 2.58], [0.56, 11.76, 12.48], [1.3, 7.78, 3.6], [6.85, 13.84, 3.79], [1.52, 2.6, 0.29], [6.62, 1.41, 4.77], [14.83, 1.91, 8.56], [5.37, 1.54, 8.49]]}}, "density": {"method": "The volume that VASP's r²SCAN+rVV10 gave after the learned potential's quench.", "known_error": "It was about 4% under the measured density in 32 chalcogenide glasses and films.", "g_per_cm3": 4.73}, "thermal_conductivity": {"method": "Calculated by the harmonic theory of Allen and Feldman, in r²SCAN+rVV10 without spin, by our plane-wave PAW DFT code. That relaxed the cell's atoms again at its volume, to 0.003 eV/Å, and found its force constants by perturbation theory, at 300 eV and Γ. They were interpolated to 4×4×4 wavevectors. The long-ranged forces of the Born charges are left out in this cell, where the filled and empty levels at that k-point, which may be a defect's, lie within 0.5 eV, and the levels there are smeared by 0.05 eV. A mode's diffusivity sums its couplings to the others by the heat flux, and we gave that sum's delta function a Gaussian's standard deviation of 0.32 meV, which is four spacings of the lower half of the modes. The modes have Bose–Einstein statistics, and the structure is frozen at every temperature. Anharmonicity, the long free paths of sound waves, any electrons' heat and a film's interfaces are left out.", "known_error": "It usually reads low, and it failed its check on changes. For about 35 chalcogenide glasses and films at room temperature, it gave a median of about 0.75 of the measured value, and 0.6 to 1.15 for eight in ten. Most bulk selenides read about 0.7, as did Ge₂Sb₂Te₅, the best-measured film, while one laboratory's films and two Te-rich glasses mostly read high. It followed the changes among bulk Ge–Ga–Se glasses, but among like tellurides it did worse than assuming none. Other temperatures are unchecked, and many such glasses soften or crystallise below 600 K.", "cautions": ["Some of these results are doubtful; see the notes after them."], "at_300_k_w_per_m_k": 0.115, "along_x_y_and_z_at_300_k_w_per_m_k": [0.122, 0.118, 0.106], "by_temperature_w_per_m_k": {"100 K": 0.109, "150 K": 0.113, "200 K": 0.114, "250 K": 0.115, "300 K": 0.115, "400 K": 0.116, "500 K": 0.116, "600 K": 0.116}, "notes_on_the_results": {"cautions": ["In this cell, some interpolated modes away from Γ are imaginary, and are left out."]}}, "run_times": ["r²SCAN+rVV10 relaxation, perturbation theory and Allen–Feldman sums in our DFT code (100 atoms): 2,664 s on 16 vCPUs (AMD EPYC)."]}